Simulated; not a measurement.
{"formula": "Ca3Ru2O7", "space_group": "P2/c", "property": "surface energy and work function", "of": {"face": "(0 1 0)", "termination": "2 O, with O at 0.70 Å beneath it as cut"}, "method": {"name": "r²SCAN on a slab", "program": "dft", "known_error": "In our r²SCAN tests on four faces of Fe and Ni, work functions were 0.25 to 1.0 eV too low, and Fe's mean surface energy matched measurement; other magnets' are untested."}, "notes": ["The slab was started in the crystal's magnetic order, and no other was tried at the face.", "The surface stress is rough: in our test on one face of a metal, it went from 0.8 to 1.9 N/m with the mesh and the thickness.", "The moments are sizes, for each element's outermost atoms, however deep those lie. Each is within a sphere whose radius is about 0.4 of its atom's shortest bond, so a change in that bond at the face changes the value by that alone.", "The cut breaks 11.2 Ca–O (2.33 to 2.82 Å) and 7.5 Ru–O (1.96 Å) bonds per nm², besides 7.5 Ca–O (3.08 Å) contacts, for the two new faces together.", "The slab is bare and stoichiometric. A learned potential (PET-OMat) chose its cut and starting positions, from which r²SCAN relaxed it. A reconstruction may have been missed, and no other thickness was tried.", "The remaining notes are on the crystal's structure and ground state.", "Without a U, r²SCAN can turn an insulating oxide or halide with moments into a metal.", "r²SCAN can give a metal moments that are too large, or that the real one lacks, and can choose the wrong order."], "caution": "The crystal's structure or ground state is in some doubt; see the notes after the results.", "structure": {"cell": {"a": 10.275, "b": 5.452, "c": 5.358, "beta": 103.96}, "sites": [["Ca", "2e", 0, 0.2413, 0.25], ["Ca", "4g", 0.3766, 0.2716, 0.4616], ["Ru", "4g", 0.1964, 0.2477, 0.848], ["O", "2e", 0, 0.8137, 0.25], ["O", "4g", 0.1734, 0.446, 0.5294], ["O", "4g", 0.2172, 0.0574, 0.1667], ["O", "4g", 0.3957, 0.2914, 0.9315]], "relaxed_in": "r²SCAN", "starting_structure": "a guess, made by putting other elements into another crystal's structure, and relaxing or resizing it with learned potentials", "slab": {"atoms": 96, "thickness_A": 10.9, "surface_cell": {"a": 5.36, "b": 19.95, "gamma": 91.2}}}, "values": {"surface_energy_J_per_m2": 1.14, "work_function_eV": 4.13, "tensile_surface_stress_averaged_over_directions_N_per_m": 1.3, "outer_atoms_move_out_from_slab_middle_A": {"O": -0.07}, "moment_within_spheres_of_topmost_atoms_μB": {"Ru": 1.09}, "their_moment_within_spheres_in_the_crystal_μB": {"Ru": 1.12}}, "ground_state": {"method": "r²SCAN", "program": "dft", "energy_above_hull_meV_per_atom": 30, "magnetic_order": "ferromagnetic", "kind_of_order_is_decided_in_this_method": false}, "notes_on_the_results": {"notes": ["Another cut of this face gives 1.2 J/m².", "The remaining notes are on the crystal's structure and ground state.", "The crystal's relaxation began in space group Ccce with 24 atoms in the primitive cell, and didn't keep that symmetry.", "Another structure of this formula, one from the Materials Project in space group Cmc2_1, lies 23 meV per atom below the crystal.", "The magnetic order is undecided, since an order that lay near or below parallel spins in rougher runs has no final run on this structure.", "The ground state leaves out spin–orbit coupling, which is strong on Ru, and can change or remove the moments, and with them the order and any gap."]}, "run_times": {"this_property": ["The learned potential PET-OMat, first guess at the structure, which DFT may not use (48 atoms): 14 s on 4 vCPUs (AMD EPYC).", "The learned potential PET-OMat, screening and relaxations of candidate slabs, 4 runs: from 2.6 min (at most 96 atoms, 1 face) to 6.6 min (at most 161 atoms, 5 faces) on 16 vCPUs, summing to 18 min.", "r²SCAN relaxation in a fixed cell, 4 runs (96 atoms, spin-polarised, cell with vacuum, 6 steps): from 2.6 min (28 k-points) to 6.4 min (14 k-points) on 16 vCPUs, summing to 19 min.", "r²SCAN single point, 7 runs (spin-polarised): from 2.0 min (48 atoms, 325 k-points) to 7.3 min (96 atoms, 25 k-points, cell with vacuum) on 16 vCPUs, summing to 32 min.", "Together these used 18 vCPU-hours.", "These runs were for 4 cuts of its faces together."]}}